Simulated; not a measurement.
{"series": "Exchange of H in MH3 with HF, in the gas", "what_changes": "the central atom, M", "about": "These values are gathered from the members' own records, and the series may have further members that aren't given here. A pair of members is compared in the methods that have both. The methods disagree on it if two put it in opposite orders, each by more than any stated margin, and it's otherwise too close to tell if one is within that margin. Signs are counted likewise. A percentage is null where the mean size is within the margin. Agreement between methods doesn't show that they're right.", "quantities": [{"quantity": "the reaction's enthalpy at 298 K, in kJ/mol", "methods_and_checks": ["Single points, in Gaussian bases, on PBE0-D3(BJ) structures, with shared vibrational and spin–orbit terms. CCSD(T) is in a triple-zeta basis, with MP2's correction to quadruple zeta. A member may never have been made. The check that follows covers only the members that are marked as within it. On 30 measured exchange enthalpies (nearly all the mean, per ligand, of replacing all of a centre's halides, methyls or hydrides with HF or water), ωB97M-V is off by a mean of 5 kJ/mol (11%), and passes the marks that were set beforehand."], "members": [{"member": "BH3", "note": "It's within the check.", "ωB97M-V": -136.0, "PBE0-D3(BJ)": -132.5, "r²SCAN-D4": -143.2, "ωB97M(2)": -135.4, "CCSD(T)": -134.2}, {"member": "AlH3", "note": "It's within the check.", "ωB97M-V": -174.4, "PBE0-D3(BJ)": -166.0, "r²SCAN-D4": -182.0, "ωB97M(2)": -173.6, "CCSD(T)": -177.4}, {"member": "GaH3", "note": "It's within the check.", "ωB97M-V": -83.8, "PBE0-D3(BJ)": -79.1, "r²SCAN-D4": -93.3, "ωB97M(2)": -86.3, "CCSD(T)": -83.4}, {"member": "InH3", "ωB97M-V": -64.6, "PBE0-D3(BJ)": -59.3, "r²SCAN-D4": -76.6, "ωB97M(2)": -66.9, "CCSD(T)": -63.2}, {"member": "PH3", "note": "It's within the check.", "ωB97M-V": 9.5, "PBE0-D3(BJ)": 20.4, "r²SCAN-D4": 10.5, "ωB97M(2)": 13.0, "CCSD(T)": 15.7}, {"member": "AsH3", "note": "It's within the check.", "ωB97M-V": 21.4, "PBE0-D3(BJ)": 30.2, "r²SCAN-D4": 19.3, "ωB97M(2)": 23.6, "CCSD(T)": 32.2}, {"member": "SbH3", "ωB97M-V": -16.8, "PBE0-D3(BJ)": -7.8, "r²SCAN-D4": -23.1, "ωB97M(2)": -15.3, "CCSD(T)": -8.5}], "agreement": {"margin": 4.0, "all methods": {"on_each_member's_sign": {"agree": 7, "disagree": 0}, "on_each_pair's_order": {"agree": 21, "disagree": 0}}, "PBE0-D3(BJ) against ωB97M-V": {"on_each_member's_sign": {"agree": 7, "disagree": 0}, "on_each_pair's_order": {"agree": 21, "disagree": 0}, "mean_difference": 7.23, "mean_absolute_difference_as_percent_of_the_mean_size": 10.0, "mean_absolute_difference_in_changes_between_members_as_percent_of_their_mean_size": 3.6}, "r²SCAN-D4 against ωB97M-V": {"on_each_member's_sign": {"agree": 7, "disagree": 0}, "on_each_pair's_order": {"agree": 21, "disagree": 0}, "mean_difference": -6.24, "mean_absolute_difference_as_percent_of_the_mean_size": 9.0, "mean_absolute_difference_in_changes_between_members_as_percent_of_their_mean_size": 5.8}, "ωB97M(2) against ωB97M-V": {"on_each_member's_sign": {"agree": 7, "disagree": 0}, "on_each_pair's_order": {"agree": 21, "disagree": 0}, "mean_difference": 0.543, "mean_absolute_difference_as_percent_of_the_mean_size": 2.6, "mean_absolute_difference_in_changes_between_members_as_percent_of_their_mean_size": 3.0}, "CCSD(T) against ωB97M-V": {"on_each_member's_sign": {"agree": 7, "disagree": 0}, "on_each_pair's_order": {"agree": 21, "disagree": 0}, "mean_difference": 3.7, "mean_absolute_difference_as_percent_of_the_mean_size": 6.3, "mean_absolute_difference_in_changes_between_members_as_percent_of_their_mean_size": 6.6}}}, {"quantity": "the saddle point's enthalpy over the separate reactants at 298 K, in kJ/mol", "methods_and_checks": ["Single points, in Gaussian bases, on PBE0-D3(BJ) structures, with shared vibrational and spin–orbit terms. CCSD(T) is in a triple-zeta basis, with MP2's correction to quadruple zeta. A member may never have been made. The check that follows covers only the members that are marked as within it. A check on 9 measured activation energies (of β-hydride elimination from alkyls of B, Al and Ga, and of the decay of SiH4, Si2H6 and GeH4) missed its marks, as only 5 gave a saddle in PBE0. With ωB97M-V added for such saddles, 9 of the same cases give one, and ωB97M-V is off by a mean of 10 kJ/mol (6.3%), and most on Si2H6, whose saddle lies under its products. Its changes between like molecules are 83% off, and too few are clear for a verdict. Any complex of the two reactants isn't calculated here. Where a Lewis acid meets a base such as NH3 or H2O, the barrier from their complex can be higher by 100 kJ/mol or more."], "members": [{"member": "BH3", "ωB97M-V": 34.4, "PBE0-D3(BJ)": 21.5, "r²SCAN-D4": 13.5, "ωB97M(2)": 39.4, "CCSD(T)": 46.3}, {"member": "AlH3", "note": "The saddle lies below the separate reactants, which first bind to each other.", "ωB97M-V": -35.5, "PBE0-D3(BJ)": -40.8, "r²SCAN-D4": -51.7, "ωB97M(2)": -31.5, "CCSD(T)": -30.3}, {"member": "GaH3", "ωB97M-V": 17.2, "PBE0-D3(BJ)": 9.5, "r²SCAN-D4": -5.5, "ωB97M(2)": 18.7, "CCSD(T)": 23.6}, {"member": "InH3", "ωB97M-V": 11.9, "PBE0-D3(BJ)": 6.1, "r²SCAN-D4": -11.1, "ωB97M(2)": 13.1, "CCSD(T)": 19.2}, {"member": "PH3", "ωB97M-V": 254.8, "PBE0-D3(BJ)": 249.8, "r²SCAN-D4": 240.3, "ωB97M(2)": 263.9, "CCSD(T)": 273.6}, {"member": "AsH3", "ωB97M-V": 221.6, "PBE0-D3(BJ)": 215.3, "r²SCAN-D4": 205.5, "ωB97M(2)": 230.6, "CCSD(T)": 243.0}, {"member": "SbH3", "ωB97M-V": 143.7, "PBE0-D3(BJ)": 137.9, "r²SCAN-D4": 125.1, "ωB97M(2)": 150.5, "CCSD(T)": 159.9}], "agreement": {"margin": 4.0, "all methods": {"on_each_member's_sign": {"agree": 5, "disagree": 2}, "on_each_pair's_order": {"agree": 20, "disagree": 0, "too_close_to_tell": 1}}, "PBE0-D3(BJ) against ωB97M-V": {"on_each_member's_sign": {"agree": 7, "disagree": 0}, "on_each_pair's_order": {"agree": 20, "disagree": 0, "too_close_to_tell": 1}, "mean_difference": -6.97, "mean_absolute_difference_as_percent_of_the_mean_size": 6.8, "mean_absolute_difference_in_changes_between_members_as_percent_of_their_mean_size": 2.0}, "r²SCAN-D4 against ωB97M-V": {"on_each_member's_sign": {"agree": 5, "disagree": 2}, "on_each_pair's_order": {"agree": 21, "disagree": 0}, "mean_difference": -18.9, "mean_absolute_difference_as_percent_of_the_mean_size": 18.4, "mean_absolute_difference_in_changes_between_members_as_percent_of_their_mean_size": 3.1}, "ωB97M(2) against ωB97M-V": {"on_each_member's_sign": {"agree": 7, "disagree": 0}, "on_each_pair's_order": {"agree": 21, "disagree": 0}, "mean_difference": 5.23, "mean_absolute_difference_as_percent_of_the_mean_size": 5.1, "mean_absolute_difference_in_changes_between_members_as_percent_of_their_mean_size": 2.9}, "CCSD(T) against ωB97M-V": {"on_each_member's_sign": {"agree": 7, "disagree": 0}, "on_each_pair's_order": {"agree": 21, "disagree": 0}, "mean_difference": 12.5, "mean_absolute_difference_as_percent_of_the_mean_size": 12.1, "mean_absolute_difference_in_changes_between_members_as_percent_of_their_mean_size": 5.8}}}]}